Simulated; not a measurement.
{"formula": "K4PaTa3O12", "space_group": "Im-3m", "property": "spin–orbit splittings at the band edges", "method": {"name": "r²SCAN with spin–orbit coupling", "program": "dft", "known_error": "In our tests on 11 semiconductors with no atom heavier than tellurium, r²SCAN's split-off energies were typically 5% under the measured ones (in Carrier and Wei, arXiv:cond-mat/0403409), while its gaps are usually too narrow, and its spin splittings have had only one test against measurement (Sakano et al., arXiv:1205.3005)."}, "notes": ["The bands, and so the gap, were made self-consistent with spin–orbit coupling, with no atom moved.", "The crystal has an inversion, which with time reversal keeps every level twofold, so no band's spins are split.", "Coordinates of k are in the reciprocal axes of the conventional cell.", "The remaining notes are on the crystal's structure and ground state.", "Few compounds of Pa have been made, so a missing competing phase is likelier than usual.", "Where empty 5f levels set the gap, that in r²SCAN can be far narrower than a hybrid functional's, and we haven't tested it against measurement.", "With spin–orbit coupling a gap in r²SCAN is usually too narrow, so it needn't be nearer the real one than the gap without."], "values": {"r²SCAN_gap_without_the_coupling_eV": 3.19, "r²SCAN_gap_with_the_coupling_eV": 3.03, "valence_top_at": "near k = (0.42, 0, 0)", "conduction_bottom_at": "Γ", "valence_split_off_energy_eV": 0.019, "valence_spin_splitting_meV": 0, "valence_spin_splitting_coefficient_α_eV_Å": 0, "conduction_spin_splitting_meV": 0, "conduction_spin_splitting_coefficient_α_eV_Å": 0}, "structure": {"cell": {"a": 8.171}, "sites": [["K", "8c", 0.25, 0.25, 0.25], ["Pa", "2a", 0, 0, 0], ["Ta", "6b", 0, 0.5, 0.5], ["O", "12d", 0.25, 0, 0.5], ["O", "12e", 0.2618, 0, 0]], "relaxed_in": "r²SCAN", "starting_structure": "a calculated one from the Alexandria database"}, "ground_state": {"method": "r²SCAN", "program": "dft", "energy_above_hull_meV_per_atom": 33, "magnetic_order": "none"}, "notes_on_the_results": {"notes": ["Without the coupling, the valence edge at H is a threefold level. With it, the edge there is fourfold, counting spins, and a twofold level lies 19 meV lower, which is the split-off energy.", "Without the coupling, the conduction edge at Γ is a threefold level. With it, the second pair of levels there lies under 1 meV higher than the first, and the third 433 meV higher. The closest fit to one threefold level has a split-off energy of 433 meV, with the reverse of the coupling's sign in p orbitals. That doesn't count as a value, since without the coupling another level lies 517 meV higher, and the coupling here may be strong enough to mingle the two."]}, "run_times": {"this_property": ["r²SCAN+SOC single point with band energies (20 atoms, 32 k-points, with a search for the band edges over many further k-points): 16 s on 16 vCPUs (Intel Xeon)."]}}